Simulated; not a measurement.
{"formula": "NH4CsF2", "space_group": "Pnma", "property": "point defect", "of": {"defect": "H vacancy", "site": ["H", "8d", 0.1698, 0.545, 0.4361]}, "method": {"name": "r²SCAN supercell at one k-point, searched from several starting structures in PBEsol, corrected for its size, and set against HSE06's band edges", "program": "VASP 6.6.1, with our DFT code for the band edges and the permittivity, and pydefect 0.10.1 for the correction"}, "notes": ["The remaining notes are on the crystal's structure and ground state.", "The gap in r²SCAN is typically 20 to 30% too narrow, by our tests."], "caution": "Some of these results are doubtful; see the notes after them.", "values": {"host_band_gap_eV": 7.72, "stable_charges": [1, 0, -1], "transition_levels": [{"charges": "+1/0", "above_valence_band_eV": 2.94, "below_conduction_band_eV": 4.78}, {"charges": "0/-1", "above_valence_band_eV": 3.25, "below_conduction_band_eV": 4.47}], "formation_energy_with_fermi_level_at_valence_band_top_eV": {"+1": -0.19, "0": 2.75, "-1": 6.0}, "formation_energy_with_fermi_level_in_mid_gap_eV": 2.14, "growth_for_these_energies": {"chemical_potentials_from_elements_at_0_K_eV": {"H": -0.23}, "in_equilibrium_with": ["N₂ gas at 1000 K and 1 bar", "solid CsHF₂ from the Materials Project"]}, "unpaired_electrons": {"+1": 0, "0": 1, "-1": 0}, "capture_of_a_carrier": {"charge_before": 0, "captures": "electron", "zero_phonon_line_eV": 4.47, "relaxation_energy_eV": 2.51, "mean_phonon_energy_meV": 108, "huang_rhys_factor": null, "classical_barrier_to_nonradiative_capture_eV": 0.38, "emission_peak_if_radiative_eV": 1.96, "emission_width_at_300_K_eV": 1.24}}, "structure": {"cell": {"a": 7.189, "b": 4.139, "c": 13.622}, "sites": [["Cs", "4c", 0.1084, 0.25, 0.1444], ["N", "4c", 0.3574, 0.25, 0.8934], ["H", "4c", 0.2658, 0.25, 0.8331], ["H", "4c", 0.4895, 0.25, 0.8639], ["H", "8d", 0.1698, 0.545, 0.4361], ["F", "4c", 0.1365, 0.25, 0.7398], ["F", "4c", 0.2593, 0.25, 0.4984]], "relaxed_in": "r²SCAN", "starting_structure": "a calculated one from the Materials Project"}, "ground_state": {"method": "r²SCAN", "program": "our DFT code", "energy_above_hull_meV_per_atom": 0, "magnetic_order": "none"}, "notes_on_the_results": {"notes": ["Charges from +1 to −1 were calculated, in a supercell of 128 atoms whose images lie 11.0 Å apart. There, at one mean-value k-point, away from Γ, VASP relaxed eight defect structures with PBEsol, and then, with r²SCAN, the best at each charge that the defect held. A relaxation stops, often at its first step in the second functional, once it is predicted to gain under 4 meV more in the first or 8 meV in the second, and that gain is counted. One that runs out of steps may have up to 50 meV left. The size correction (after Kumagai and Oba) uses a static permittivity of 6.5 to 9.2 by axis. Of three sites it is on the one that is lowest at a charge of −1, by 0.00 and 0.07 eV in PBEsol. Its other charges were started only there, and on another site its levels may differ.", "Aligned by the mean electrostatic potential, HSE06's valence-band top lies 0.97 eV below r²SCAN's, and its conduction-band bottom 0.28 eV above r²SCAN's, whose gap is 6.46 eV with the supercell's settings. Unless it is said below, a deep level stays put while those edges move, so its depth changes by that edge's shift.", "At a charge of −1, its nearest N (at first 1.05 Å away) moves about 0.15 Å outwards. At a charge of 0, with one unpaired electron and 75% of the atoms' spin on one N, its nearest N (at first 1.05 Å away) moves about 0.05 Å outwards. At a charge of +1, one F atom nearby moves 1.3 Å, into the empty site, and then has 1 N at 1.45 Å.", "By these energies the crystal can't form from F₂, H₂ and N₂ at 1000 K and 1 bar (−1.09 eV for F, −0.71 eV for H and −1.03 eV for N), so the growth that needs the least of those gases is taken, whether or not it is the best.", "At a charge of 0 the defect can capture an electron from the conduction-band bottom, which frees 4.47 eV. The atoms then move, by 8.0 amu^½ Å in mass-weighted distance, and give 2.51 eV to phonons, so the emission peaks at 1.96 eV. Of that relaxation, 0.55 eV is the correction for the cell's size, mostly for the ions' polarisation beyond it. The motion and its forces are only those within the cell. By the forces that set off that motion, the phonons' mean energy is 108 meV, and so the Huang–Rhys factor is 23. That makes the band 1.22 eV wide at half its height in the cold, and 1.24 eV at 300 K. The two states' parabolas cross 0.38 eV up, which is the classical barrier to capture without light. Any error in HSE06's gap passes into these energies. Stiff modes rule the phonons' mean energy, and far softer ones the atoms' motion, so that Huang–Rhys factor can't be trusted. The electron is taken from its band's edge, though by this method it first traps itself in this crystal, by 0.50 eV, which would lower the zero-phonon line by as much. In our tests in GaN, this method's emission peaks were 0.15 to 0.9 eV too low.", "With the Fermi level less than 0.19 eV above the valence-band top, or less than 1.72 eV below the conduction-band bottom, its energy is below zero, so it would form until it had pushed the Fermi level back.", "Only the nearest neighbours are listed, so longer bonds may be left out. HSE06 often makes so wide a gap too narrow, by a few tenths of an eV or, in the widest, by over 2 eV, so levels may lie further from one edge or both than is given, and one just inside the true gap may be missed. The edges' error also passes into the formation energies of charged states, and of those with a shallow or localised carrier."], "on_the_method": {"known_error": "This sort of defect wasn't checked systematically, but donors' levels deeper than 0.1 eV were 0.4 eV from measured ones on average, and anion vacancies' 0.6 eV; formation energies were 0.5 eV off for Schottky and Frenkel pairs, nearly all in halides, and a like calculation of neutral oxygen vacancies was 0.8 eV off."}}, "run_times": {"this_property": ["Our DFT code, r²SCAN single point (32 atoms, 24 k-points): 13 s on 4 vCPUs (AMD EPYC).", "Our DFT code, r²SCAN single point (32 atoms, 96 k-points): 8 s on 16 vCPUs (AMD EPYC).", "Our DFT code, HSE06 single point with band energies (32 atoms, 18 k-points, bands at 1 k-point): 39 s on 16 vCPUs (AMD EPYC).", "Our DFT code, r²SCAN single point with band energies (32 atoms, 48 k-points, bands at 4 k-points): 22 s on 4 vCPUs (AMD EPYC).", "Our DFT code, r²SCAN DFPT Γ-point phonons, permittivity and Born charges with their ground state (32 atoms, 24 k-points, further k-points of its own for the field's response): 57 s on 16 vCPUs (AMD EPYC).", "pydefect, finite-size charge corrections, 9 runs: 2 to 3 s each on 4 vCPUs (AMD EPYC), summing to 23 s.", "Its runs, timed or not, include those on the perfect crystal, and any on an element, but not those behind its hull of competing phases."]}}